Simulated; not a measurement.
{"formula": "V3Au", "space_group": "Pm-3n", "property": "lattice thermal conductivity", "of": {"temperature_K": 300}, "method": {"name": "the phonons' Boltzmann equation with three-phonon, four-phonon and isotope scattering but none by electrons or spins, and wave-like tunnelling between branches, on forces from r²SCAN", "program": "The DFT code, phono3py 4.13 and FourPhonon 1.3, with our own scripts for the force constants", "known_error": "In our test on six metals, against the lattice's part in published calculations that have the electrons' scattering, three came within 15% and three were about 2 to 4 times too high, and four carbides and nitrides that we checked for their high values were 4 to 9 times too high."}, "notes": ["The conductivity is a mean over directions, for the perfect lattice as it is at 0 K, whether or not that survives to this temperature.", "The force constants were fitted to the forces in 60 randomly displaced supercells, without the long-range forces of Born charges, which need a gap.", "In r²SCAN the crystal has no gap, or one of under 0.1 eV. Heat that electrons carry, which is most of a good metal's, is left out, and so is their scattering of phonons. In our test, InAs, InSb and black phosphorus, whose calculated gaps are under 0.1 eV, came within 13% of their measured conductivities. Cu, TiC and θ-TaN came within 15% of the lattice's part in published calculations that have that scattering, but W was 4 times as high. Al was about 2 to 3.5 times as high as published even without it.", "The strongest bonds set the cubic forces' share, which says little of a loosely held atom.", "The carriers' medians are weighted by the heat that each mode carries, and that of the free path needn't be the product of the other two. These medians follow whichever modes still carry the heat, so more scattering can raise them.", "Branches are counted from the lowest at each wavevector.", "The phonons' mesh has 1,331 wavevectors, and a listed mode's share of the heat is that of all its equivalent wavevectors together. The modes nearest Γ also stand for the longer waves that the mesh misses, so their shares, and those of the lowest frequencies, depend on the mesh.", "Tunnelling between branches is in the conductivity, and is left out of the shares of the heat and of the medians. Tunnelling isn't calculated again for any figure in grains, with one isotope or without four-phonon scattering.", "The grains' walls are taken to scatter every phonon.", "The heat capacity and the diffusivity too are the vibrations' alone.", "The supercells' electrons are smeared by 0.2 eV, which weakens any anomaly that comes from the Fermi surface.", "Wavevectors q are in the reciprocal axes of the conventional cell.", "The values leave out spin–orbit coupling.", "The remaining notes are on the crystal's structure and ground state.", "r²SCAN can give a metal moments that are too large, or that the real one lacks, and can choose the wrong order."], "caution": "Some of these results are doubtful; see the notes after them.", "values": {"conductivity_W_per_m_K": 26, "isotopically_pure_conductivity_W_per_m_K": 26, "conductivity_in_100_nm_grains_W_per_m_K": 15, "lattice_thermal_diffusivity_mm2_per_s": 9.8, "isochoric_heat_capacity_MJ_per_m3_K": 2.65, "heat_carriers": {"median_free_path_nm": 56, "median_speed_km_per_s": 2.1, "median_lifetime_ps": 27, "percent_of_heat_capacity_that_carries_half_the_heat": 3.2}, "frequency_below_which_heat_is_carried_cm-1": {"50%": 78, "90%": 211}, "percent_of_heat_by_frequency_cm-1": {"0 to 25": 12, "25 to 50": 16, "50 to 75": 21, "75 to 100": 22, "100 to 125": 5, "125 to 150": 0, "150 to 175": 4, "175 to 200": 8, "200 to 225": 6, "225 to 250": 5, "over 250": 2}, "percent_of_heat_by_branch": {"1": 25, "2": 19, "3": 21, "4": 4, "5": 6, "6": 2, "7 to 24": 25}, "modes_that_carry_the_most_heat": [{"branch": 1, "at": "q = (1/11, 0, 0)", "equivalent_wavevectors": 6, "frequency_cm-1": 16, "speed_km_per_s": 2.5, "lifetime_ps": 550, "percent_of_heat": 4.0}, {"branch": 2, "at": "q = (1/11, 0, 0)", "equivalent_wavevectors": 6, "frequency_cm-1": 16, "speed_km_per_s": 2.5, "lifetime_ps": 550, "percent_of_heat": 4.0}, {"branch": 3, "at": "q = (1/11, 1/11, 0)", "equivalent_wavevectors": 12, "frequency_cm-1": 44, "speed_km_per_s": 4.7, "lifetime_ps": 84, "percent_of_heat": 3.8}, {"branch": 1, "at": "q = (1/11, 1/11, 0)", "equivalent_wavevectors": 12, "frequency_cm-1": 22, "speed_km_per_s": 2.4, "lifetime_ps": 300, "percent_of_heat": 3.5}, {"branch": 3, "at": "q = (1/11, 1/11, 1/11)", "equivalent_wavevectors": 8, "frequency_cm-1": 51, "speed_km_per_s": 4.3, "lifetime_ps": 130, "percent_of_heat": 2.9}, {"branch": 3, "at": "q = (1/11, 0, 0)", "equivalent_wavevectors": 6, "frequency_cm-1": 35, "speed_km_per_s": 5.4, "lifetime_ps": 59, "percent_of_heat": 2.0}, {"branch": 3, "at": "q = (2/11, 1/11, 0)", "equivalent_wavevectors": 24, "frequency_cm-1": 70, "speed_km_per_s": 4.4, "lifetime_ps": 30, "percent_of_heat": 1.9}, {"branch": 1, "at": "q = (2/11, 1/11, 0)", "equivalent_wavevectors": 24, "frequency_cm-1": 34, "speed_km_per_s": 2.2, "lifetime_ps": 120, "percent_of_heat": 1.9}], "heat_capacity_weighted_anharmonic_linewidth_percent_of_frequency": 0.26, "cubic_forces_at_classical_thermal_displacements_percent_of_harmonic": 13, "four_phonon_percent_of_heat_carrying_phonons_scattering": 4, "tunnelling_percent_of_conductivity": 1}, "structure": {"cell": {"a": 4.884}, "sites": [["V", "6c", 0.25, 0, 0.5], ["Au", "2a", 0, 0, 0]], "relaxed_in": "r²SCAN", "starting_structure": "a calculated one from the Materials Project"}, "ground_state": {"method": "r²SCAN", "program": "dft", "energy_above_hull_meV_per_atom": 0, "magnetic_order": "antiferromagnetic"}, "notes_on_the_results": {"notes": ["Its phonons live so long that scattering by electrons, which is left out, may well dominate. So the conductivity may be several times too high, and fall too fast with temperature.", "The forces are those of its antiferromagnetic order at 0 K. Its spins then have less symmetry than the crystal, so the fit averages the force constants over their domains, and misses the harmonic forces by 6.9%. Heat that the spins carry is left out, and so is their scattering of phonons.", "The conductivity would be 4% higher without four-phonon scattering, and 2% lower in the relaxation-time approximation.", "Our own correction for the longest sound waves, which phono3py's mesh samples poorly, gives 8% of the conductivity.", "A separate calculation of its harmonic spectrum, by frozen waves, found no imaginary mode at its own wavevectors.", "The remaining notes are on the crystal's structure and ground state.", "In its magnetic order, a distortion strains the crystal by up to 0.6%, which is averaged out in the structure that is given."]}, "run_times": {"this_property": ["Drawing of randomly displaced supercells: 1 s on 4 vCPUs (AMD EPYC).", "r²SCAN single point, 66 runs (spin-polarised): from 62 s (24 atoms, 48 k-points) to 10 min (40 atoms, 80 k-points) on 16 vCPUs, summing to 4.1 h.", "phono3py and FourPhonon, phonon Boltzmann transport with three-phonon scattering and randomly sampled four-phonon processes, after a fit of force constants to given forces (8 atoms, 1,331 three-phonon q-points): 57 s on 16 vCPUs (Intel Xeon).", "Together these used 65 vCPU-hours."]}}